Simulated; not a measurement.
{"property": "capture of carriers at a defect's level", "host": "monoclinic HfO₂", "formula": "HfO2", "space_group": "P2_1/c", "defect": "Ca on a site of Hf next to S on a site of O", "symbol": "Ca_Hf–S_O", "level": "(-1/-2)", "lies_on": "site 2 of O's 2 kinds (3 Hf at a mean 2.08 Å in the crystal)", "series": ["Capture at the levels of Ca_Hf–S_O in monoclinic HfO₂", "Capture at the (-1/-2) level of Ca_Hf in monoclinic HfO₂, alone and with a neighbouring defect", "Capture at the (-1/-2) level of S_O in monoclinic HfO₂, alone and with a neighbouring defect"], "method": "Every value is calculated by DFT, and not measured, in our plane-wave PAW DFT code. Each is under its method's name: the screened hybrid HSE06; DD-r²SCAN, which is r²SCAN with a share of 1/ε∞ = 0.22 of unscreened exact exchange; the middle-range hybrid HISS; or plain r²SCAN, whose gap is too narrow. The cell has 144 sites, on r²SCAN's lattice, with one mean-value k-point and smooth cutoffs centred on 510 eV (HSE06 and HISS) and 540 eV (DD-r²SCAN and r²SCAN). Each charge's start came from a search of many sites, shapes and spins in r²SCAN and HSE06, on an earlier build. HSE06 relaxed those starts. To find two states that a downhill path joins, one charge's structure is then given the other charge and relaxed. Each method relaxed both states at those spins, and followed each along the line through the minima, with closed shells kept unpolarised. Lower electronic states were searched for at both minima's structures, and not at the other points. The points take a looser SCF tolerance than the default, which moved a test's energy by under 0.2 meV. Where the carrier leaves its orbital on the defect, the difference of the two curves is extended as a straight line. Levels have Kumagai and Oba's correction (Phys. Rev. B 89, 195205), and count from that method's own band edges. The ions beyond the cell are added, as a second vibration that a point charge displaces, to the relaxation energies, Huang–Rhys factors, light, barriers and cross-sections. Cross-sections follow Alkauskas, Yan and Van de Walle (Phys. Rev. B 90, 075202), on each method's anharmonic curves. All take HSE06's electron–phonon coupling with the bands within 26 meV of the edge, uncorrected for the cell's charge, and a point charge's Sommerfeld factor at HSE06's harmonic mean mass. That analysis is by our own code. There is no spin–orbit coupling, dispersion term, vibrational entropy or narrowing of the gap by vibrations.", "lab_check": {"result": "This kind missed most of the marks that were set before it was compared with measurements. Only its levels passed. The figures are HSE06's, mostly for Si, Ge and GaN, and no gate oxide or silicon nitride was checked.", "levels": "Passed in HSE06 and DD-r²SCAN, and missed in the other two. 55 of 57 were found, and missed by 0.13 eV on average (10% of the gap), and by up to 0.67. DD-r²SCAN's missed by 0.13, HISS's by 0.18 and r²SCAN's by 0.28. Differences within a host missed by 0.14 eV, which is 90% of their mean size, though those over 0.2 eV had the right sign in 93% of pairs. The only three in oxides (Ga₂O₃ and ZnO) were all about 0.4 eV too shallow (34 to 71% of their depth). HSE06's gaps of GaN and AlN are 8% too narrow, and the other hybrids' 5 to 16% too wide. Oxides' gaps may be further off.", "relaxation_energies": "Missed. 20 were too large by 0.17 eV on average (53% of the measured mean), as an offset and not a factor, and the other hybrids' were larger still. In GaN about 0.07 eV of that comes from how the measured ones are defined. Changes within a host were good to 28%, and those over 0.1 eV had the right sign in 96% of pairs. Ten phonon energies were 37% too low, largely as they leave out the ions beyond the cell.", "light": "Missed. All 16 energies were too low, by 0.45 eV on average (17%; DD-r²SCAN's missed by 12% and HISS's by 11%) and by up to 1.3 in ZnO, though changes over 0.2 eV within a host all had the right sign. Ten widths in GaN were within 11% on average, but their order was unreliable.", "cross_sections": "Missed badly. 30 of 44 got a value. The 16 that release under three times their relaxation energy were off by a median factor of 10, and by up to 10⁵. The other 14 were off by a median factor of about 6,000, and by up to 10¹⁰ or more, nearly all too low, as were all 7 at attractive centres.", "barriers": "Missed. The cross-sections' own had a value for only 11, which missed by 0.02 eV on average, or as much as their size. Of the 16 classical barriers on the curves, 8 were under 0.1 eV, and the rest were 0.12 to 2.3 eV. So a high barrier or a small cross-section here doesn't show that the real capture is slow."}, "known_error": "A random sample, of 69 levels of 25 defects, was repeated in HSE06 in a cell about twice as large, at one k-point. In gaps over 2 eV the levels moved by 0.3% of the gap on average, the relaxation energies by 1.5% of their mean and the barriers by 5% of theirs. In narrower gaps those were 1.3%, 7% and 27%, the last mostly in a few cases. Cross-sections typically moved under twofold, but at worst by over 10⁵ (in Ge). By the later, fuller set of those repeats, about one in nine distances between the minima, and one in seven Huang–Rhys factors, moved by 10% or more. Searching 26 crossings in all coordinates changed their barriers by about 20% of their mean, and lowered 5 by over 0.1 eV. In a small cell, VASP's HSE06 repeated 172 sums of the two relaxation energies to 0.3% of their mean in the wider gaps, and to 0.5% in the narrower. In one more it ended in another electronic state, and was 55% higher. A barrier that rests on an extended curve is rough. Searching 61 defects again, with three times the random moves, found a lower state at 7 of their 183 stable charges (4%).", "definitions": "Q is the mass-weighted distance along the straight line from the higher charge's minimum (x = 0) to the lower's (x = 1). A charge's relaxation energy is its energy at the other's structure above its own minimum. Its phonon energy is from the cell's curvature along Q about that minimum, and its Huang–Rhys factor counts the phonons in its relaxation. A barrier on the curves is the least classical energy at which the two states meet, with the carrier at its band's edge. Tunnelling or a crossing off the line can make a real activation energy far lower, and a repulsive centre's field adds to it. Marcus's is (released − λ)²/4λ, for the mean relaxation energy λ, where the two are within twofold. A capture is inverted if it releases more than the final charge's relaxation energy. Light's energies are vertical ones, between the level and that band's edge. They're given where they lie in the gap and both charges keep the carrier on the defect, and don't show that it glows. A width is at half height, for a Gaussian. It takes one vibration along the line for all those in the cell, and so is narrower than they would give wherever soft and stiff ones both take part. A cross-section is for direct capture by many phonons alone, into one final structure, and is the coefficient over √(3kT/m), with the density-of-states mass. It leaves out capture through excited or hydrogen-like states, other vibrations, Auger capture and light, so a real one can be far larger. The carrier is taken to be in its band, though many oxides trap holes by themselves. A host's atom between the sites, with an empty site beside it, has sometimes just swung aside by about 1 Å, with its bonds whole. A small v is a vacancy.", "notes_with_values_in_HSE06_unless_they_name_another_method": ["In this host HSE06 traps a hole with no defect, about 0.11 eV from its band's edge. So a defect binds one only by as much as its level is deeper than that.", "Some of these results are doubtful; see the notes after them."], "band_gap_eV": {"HSE06": 5.72, "DD-r²SCAN": 6.58, "HISS": 6.58, "r²SCAN": 4.59}, "level_above_valence_band_eV": {"HSE06": 2.25, "DD-r²SCAN": 2.68, "HISS": 2.78, "r²SCAN": 1.55}, "distance_between_the_minima_u½Å": {"HSE06": 2.81, "DD-r²SCAN": 2.78, "HISS": 2.75, "r²SCAN": 2.63}, "longest_move_of_an_atom_Å": {"HSE06": 0.26, "DD-r²SCAN": 0.26, "HISS": 0.26, "r²SCAN": 0.23}, "part_of_each_relaxation_energy_from_ions_beyond_the_cell_eV": 0.28, "states": [{"charge": -1, "net_spin_μB": 1, "structure_in_HSE06": "One Ca lies on a 7-fold site of Hf, with 6 O at 2.19 to 2.39 Å and 1 S at 2.90 Å. One S lies between the sites, with 8 O at 2.35 to 2.99 Å, 3 Hf at 2.43 to 2.74 Å and 1 Ca at 2.90 Å. A 3-fold site of O is empty, 2.20 Å from the Ca and 1.04 Å from the S. Those two atoms are 2.90 Å apart. Only an atom's twelve nearest neighbours are counted, and others may be as near as the last.", "relaxation_energy_eV": {"HSE06": 1.04, "DD-r²SCAN": 1.07, "HISS": 1.12, "r²SCAN": 0.91}, "phonon_energy_meV": {"HSE06": 30, "DD-r²SCAN": 31, "HISS": 32, "r²SCAN": 29}, "Huang_Rhys_factor": {"HSE06": 28.0, "DD-r²SCAN": 29.0, "HISS": 29.0, "r²SCAN": 25.0}}, {"charge": -2, "net_spin_μB": 0, "structure_in_HSE06": "One Ca lies on a 7-fold site of Hf, with 6 O at 2.20 to 2.43 Å and 1 S at 2.70 Å. One S lies 0.90 Å from a 3-fold site of O, with 3 Hf at 2.38 to 2.83 Å, 8 O at 2.65 to 3.03 Å and 1 Ca at 2.70 Å. Those two atoms are 2.70 Å apart. Only an atom's twelve nearest neighbours are counted, and others may be as near as the last.", "relaxation_energy_eV": {"HSE06": 1.32, "DD-r²SCAN": 1.35, "HISS": 1.4, "r²SCAN": 1.16}, "phonon_energy_meV": {"HSE06": 32, "DD-r²SCAN": 33, "HISS": 34, "r²SCAN": 32}, "Huang_Rhys_factor": {"HSE06": 36.0, "DD-r²SCAN": 36.0, "HISS": 36.0, "r²SCAN": 31.0}}], "electron_capture": {"reaction": "Ca_Hf–S_O(-1) + e⁻ → Ca_Hf–S_O(-2)", "centre": "repulsive", "energy_released_eV": {"HSE06": 3.47, "DD-r²SCAN": 3.9, "HISS": 3.79, "r²SCAN": 3.04}, "Marcus's_barrier_eV": {"HSE06": 1.1, "DD-r²SCAN": 1.49, "HISS": 1.28, "r²SCAN": 0.97}, "emitted_light_eV": {"HSE06": 2.14, "DD-r²SCAN": 2.55, "HISS": 2.39, "r²SCAN": 1.88}, "its_width_at_0_K_eV": {"HSE06": 0.6, "DD-r²SCAN": 0.61, "HISS": 0.62, "r²SCAN": 0.56}, "absorbed_light_that_frees_the_carrier_eV": {"HSE06": 4.51, "DD-r²SCAN": 4.97, "HISS": 4.91, "r²SCAN": 3.95}, "direct_multiphonon_cross_section_at_300_K_cm²": {"HSE06": "under 1e-24", "DD-r²SCAN": "under 1e-24", "HISS": "under 1e-24", "r²SCAN": 4.2e-24}, "in_HSE06": {"coupling_eV_per_u½Å": 0.0076, "coupling_taken_at": "Ca_Hf–S_O(-2)", "Sommerfeld_factor_at_300_K": 0.009}}, "hole_capture": {"reaction": "Ca_Hf–S_O(-2) + h⁺ → Ca_Hf–S_O(-1)", "centre": "attractive", "energy_released_eV": {"HSE06": 2.25, "DD-r²SCAN": 2.68, "HISS": 2.78, "r²SCAN": 1.55}, "barrier_rests_on_an_extended_curve_in": "r²SCAN", "Marcus's_barrier_eV": {"HSE06": 0.24, "DD-r²SCAN": 0.45, "HISS": 0.46, "r²SCAN": 0.06}, "emitted_light_eV": {"HSE06": 1.21, "DD-r²SCAN": 1.61, "HISS": 1.67, "r²SCAN": 0.64}, "its_width_at_0_K_eV": {"HSE06": 0.47, "DD-r²SCAN": 0.48, "HISS": 0.49, "r²SCAN": 0.45}, "absorbed_light_that_frees_the_carrier_eV": {"HSE06": 3.58, "DD-r²SCAN": 4.03, "HISS": 4.19, "r²SCAN": 2.71}, "doubts_on_the_cross_section": "With the coupling at Ca_Hf–S_O(-2) instead, HSE06 gives 5.4e-19 cm². An attractive centre often captures much faster through its hydrogen-like states.", "direct_multiphonon_cross_section_at_300_K_cm²": {"HSE06": 1.9e-20, "DD-r²SCAN": 2.7e-23, "HISS": 2.1e-23, "r²SCAN": 2e-17}, "its_range_among_the_hybrids_in_decades": 3.0, "in_HSE06": {"coupling_eV_per_u½Å": 0.0008, "coupling_taken_at": "Ca_Hf–S_O(-1)", "Sommerfeld_factor_at_300_K": 30.0, "coefficient_at_300_K_cm³_per_s": 1.2e-13, "cross_section_cm²": {"150 K": 9.1e-21, "450 K": 5.7e-20}, "its_activation_energy_near_300_K_eV": 0.06}}, "agreement_between_methods": {"the_level_lies": {"in the gap's lower half": "HSE06, DD-r²SCAN, HISS and r²SCAN"}, "the_lower_barrier_on_the_curves_is": {"the hole's": "HSE06 and r²SCAN", "neither, within 0.05 eV or both too high": "DD-r²SCAN", "the electron's": "HISS"}, "the_electron's_capture_is": {"inverted": "HSE06, DD-r²SCAN, HISS and r²SCAN"}, "the_hole's_capture_is": {"inverted": "HSE06, DD-r²SCAN, HISS and r²SCAN"}, "range_of_λ_among_the_hybrids_as_percent_of_its_mean": 6}, "atoms_in_HSE06": {"orbital_that_takes_the_carrier": "By Löwdin's projections at x = 0.5 and one k-point, which can make like atoms differ, it has 57% on S1 (mostly p) and 18% on O5 (mostly p), and 2% on the half of the atoms that is furthest from the defect.", "bonds_and_near_distances_that_change_most_Å_from_-1_to_-2": ["S1–O5 2.35 → 2.74", "Ca1–S1 2.900 → 2.698", "Hf4–S1 3.225 → 3.118", "Hf6–S1 3.463 → 3.561", "Hf3–S1 2.743 → 2.830", "O10–Hf3 2.227 → 2.307", "O4–Hf5 2.199 → 2.130"], "columns": "atom | place at x = 0, in Å from the defect's middle | move to x = 1, in Å | moments at x = 0 and 1, in μB | Bader charges likewise", "nearest_atoms": ["Ca1 | -0.40 -0.34 -1.59 | 0.00 -0.01 0.01 | 0.03 0.00 | 1.58 1.57", "S1 | 0.07 -0.05 1.25 | -0.04 0.00 -0.19 | 0.52 0.00 | -0.77 -1.21", "O1 | 0.78 1.38 -2.25 | 0.00 -0.01 -0.01 | 0.00 0.00 | -1.36 -1.35", "O2 | 1.52 -1.35 -1.17 | 0.02 0.00 -0.05 | 0.02 0.00 | -1.35 -1.35", "O3 | -1.14 -1.84 -3.07 | 0.00 -0.01 -0.01 | 0.00 0.00 | -1.40 -1.40", "Hf1 | -1.04 2.11 1.09 | 0.02 -0.02 0.04 | 0.03 0.00 | 2.67 2.65", "O4 | -1.57 -1.91 -0.31 | -0.05 -0.06 -0.04 | 0.03 0.00 | -1.39 -1.39", "Hf2 | 2.33 -0.82 0.62 | -0.07 0.01 0.00 | 0.02 0.00 | 2.67 2.66", "O5 | -0.20 1.43 3.06 | -0.11 0.14 0.18 | 0.26 0.00 | -1.24 -1.36", "O6 | -1.62 0.84 -3.27 | 0.00 0.00 -0.01 | 0.00 0.00 | -1.41 -1.41", "O7 | -2.04 0.99 -0.47 | -0.06 0.01 -0.01 | 0.01 0.00 | -1.41 -1.41", "O8 | 1.05 -2.42 1.25 | 0.03 -0.05 0.00 | 0.03 0.00 | -1.34 -1.36", "Hf3 | -1.27 -0.28 3.63 | 0.05 0.06 -0.03 | 0.00 0.00 | 2.75 2.74", "O9 | 0.86 2.92 1.27 | -0.01 0.01 0.04 | 0.00 0.00 | -1.38 -1.38", "Hf4 | -3.03 -0.67 0.62 | 0.04 0.01 -0.02 | 0.00 0.00 | 2.78 2.77", "Hf5 | -2.63 -2.85 -2.00 | -0.01 -0.01 -0.01 | 0.00 0.00 | 2.77 2.76", "Hf6 | 1.63 2.34 3.21 | -0.07 -0.02 0.02 | 0.01 0.00 | 2.77 2.76", "O10 | -2.34 -1.80 4.86 | 0.00 0.00 -0.01 | 0.00 0.00 | -1.41 -1.41", "O11 | 0.47 3.88 3.90 | 0.04 0.08 -0.01 | 0.01 0.00 | -1.36 -1.36"]}, "curves_in_HSE06": {"columns": "x | Q in u½Å | the cell's energy in eV above its own minimum, of Ca_Hf–S_O(-1) | of Ca_Hf–S_O(-2). Brackets mark a point that the curve leaves out, as one charge's electrons are changing their state there or before it, and a dash one that wasn't obtained.", "points": ["-1.56 | -4.40 | 2.574 | (6.629)", "-1.17 | -3.29 | 1.412 | (5.120)", "-0.79 | -2.24 | 0.621 | 3.519", "-0.41 | -1.16 | 0.158 | 2.139", "0.00 | 0.00 | 0.000 | 1.040", "0.25 | 0.70 | 0.053 | 0.575", "0.50 | 1.41 | 0.203 | 0.251", "0.75 | 2.11 | 0.441 | 0.062", "1.00 | 2.81 | 0.758 | 0.000", "1.37 | 3.87 | 1.373 | 0.134", "1.79 | 5.05 | 2.242 | 0.595", "2.22 | 6.26 | (3.252) | 1.399", "2.67 | 7.52 | – | 2.605"]}, "host_crystal": {"primitive_cell_Å": ["5.1136 0.0000 -0.0068", "0.0000 5.1816 0.0000", "-0.8647 0.0000 5.2237"], "supercell_matrix": [[-1, 2, -1], [1, 2, 1], [2, -1, -1]], "nearest_image_Å": 12.4, "means_over_directions_in_r²SCAN": {"optical_permittivity": 4.55, "static_permittivity": 17.6, "mean_longitudinal_optical_phonon_meV": 83}, "masses_of_one_band_and_valley_in_HSE06": {"electron": {"density_of_states": 1.6, "harmonic_mean": 1.3}, "hole": {"density_of_states": 3.1, "harmonic_mean": 2.7}}}, "notes_on_the_results": {"notes_with_values_in_HSE06_unless_they_name_another_method": ["In Ca_Hf–S_O(-1), S has left its site.", "Ca_Hf–S_O(-1) is never the lowest charge (a negative U), by at least 0.49 eV: 0 and -2 are equal at 2.74 eV from the valence band's edge."]}, "run_times": ["HSE06 relaxation and search for lower electronic states in our DFT code, 3 runs (144 atoms): 30 to 34 s each on one H100.", "HSE06 in our DFT code: both charges' relaxations, the points of both curves, and the searches for lower electronic states (144 atoms): 312 s on one H100.", "HSE06 relaxation of the perfect supercell, and band edges in the primitive cell, in our DFT code (144 atoms): 19 s on one H200.", "HSE06 electron–phonon couplings with the band edges in our DFT code (144 atoms): 160 s on one H100.", "DD-r²SCAN in our DFT code: both charges' relaxations, the points of both curves, and the searches for lower electronic states (144 atoms): 320 s on one H100.", "DD-r²SCAN relaxation of the perfect supercell, and band edges in the primitive cell, in our DFT code (144 atoms): 17 s on one H200.", "HISS in our DFT code: both charges' relaxations, the points of both curves, and the searches for lower electronic states (144 atoms): 315 s on one H100.", "HISS relaxation of the perfect supercell, and band edges in the primitive cell, in our DFT code (144 atoms): 49 s on one H200.", "r²SCAN in our DFT code: both charges' relaxations, the points of both curves, and the searches for lower electronic states (144 atoms): 1,067 s on 32 vCPUs (Intel Xeon 6975P-C).", "r²SCAN relaxation of the perfect supercell, and band edges in the primitive cell, in our DFT code (144 atoms): 20 s on 32 vCPUs (AMD EPYC)."]}